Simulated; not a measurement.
{"property": "XPS core-level shifts at a defect", "host": "monoclinic ZrO₂", "formula": "ZrO2", "space_group": "P2_1/c", "defect": "Ga on a site of Zr next to Ge on a site of Zr", "symbol": "Ga_Zr–Ge_Zr(-3)", "charge": -3, "series": ["Core-level shifts of Ga in monoclinic ZrO₂", "Core-level shifts of Ge in monoclinic ZrO₂", "Core-level shifts of the host's atoms around a guest on a site of Zr next to Ge on a site of Zr in monoclinic ZrO₂"], "method": "Every value is calculated by DFT, and not measured, in the plane-wave PAW program VASP 6.6.1. The cell has 144 sites, on a lattice from r²SCAN in our DFT code, with one mean-value k-point, a cutoff of 410 eV, a finer grid for the density than usual and the PAW files Ga_d_GW, Ge_d_GW, O and Zr_sv. The start is the lowest state of this charge in an earlier search of many sites, shapes and spins, in r²SCAN and HSE06. Its relaxation is in the meta-GGA r²SCAN, as a closed shell. That state's bonds, charges and core levels are used to choose at most three atoms, within 5.5 Å of the defect. On that structure, r²SCAN, the screened hybrid HSE06 and the GGA PBEsol give each one's binding energy as the difference of two total energies (ΔSCF), without and with a whole core hole. Its electron leaves the cell, the valence electrons relax, and the atoms and the other core electrons are held. The hole has no spin, and there is no spin–orbit coupling. Such an energy holds a constant of the PAW file, so only its shift is given, from a reference in the same supercell. Our own code aligns each cell with the perfect one by its far atoms' core levels, and takes out the potential of a charged defect's images, as Kumagai and Oba's point charges (Phys. Rev. B 89, 195205) in the crystal's calculated static permittivity. Bader charges are from critic2, with the smooth valence density summed in the whole density's basins, so they can differ from all-electron ones. The warm-ups start from neutral atoms' density, which in a charged cell draws a harmless warning from VASP's mixer (BRMIX).", "definitions": "A positive shift is to a higher binding energy. It's that between two peaks of one sample, with one Fermi level, in the limit of few defects. A defect that moves the Fermi level also moves all the peaks together, which isn't counted. A charged defect's own potential is counted, with no screening by free carriers or by a nearby defect of the other sign. The initial-state part is from the Kohn–Sham core level in the ground state, and the screening part is the rest, which is negative where the electrons screen the hole better than at the reference. The final state is the one that an SCF with a closed shell reached, and there are no satellites, widths or intensities. Few atoms lie beside a dilute defect, so a shift doesn't show that its peak could be seen. A small v is a vacancy.", "lab_check": "This method missed its lab check, whose mark was a mean miss of 25%. On 36 shifts of a host's atom with one or two known bonds changed, r²SCAN's mean miss was 0.63 eV, or 56% of the measured shifts' mean size (59% in HSE06 and 52% in PBEsol). Of the 34 that were measured at 0.3 eV or more, it gave 33 the right sign and 1 almost no shift, but it gave the smaller shift of Si–H in silicon the wrong sign. All are lines of O, C, Si, Ge or As, so no metal's line was checked, and none was measured at a lone defect in a bulk crystal. They are of the same bond at a surface, at an interface or in a film, where its strain, screening and charge differ. Our shift was too large in 13 of the 14 where our defect was charged (mostly O–H), and too small in 15 of the 22 where it was neutral. On 6 shifts between two forms of a guest, mostly in heavily doped or implanted samples, r²SCAN's mean miss was 2.55 eV (89%), with every sign right. Most of that miss is from two shifts in SiO₂ between forms of opposite charge, which it made about 2.5 times too large.", "known_error": "In our tests in r²SCAN, a cell about twice as large moved 35 shifts at 16 charged defects by a mean 0.02 eV (1.5% of their mean size) and at most 0.08, and 12 shifts at 6 neutral ones by a mean 0.04 eV (6%) and at most 0.15, at a deep defect in silicon. A cutoff of 600 eV with harder PAW files for the light elements moved 20 shifts by a mean 0.01 eV (0.7%). Like atoms' core levels in the perfect cells differ by up to 0.04 eV, and mostly by under 0.01, so a shift of under 0.1 eV means little. Searching 61 defects again, with three times the random moves, found a lower state at 7 of their 183 stable charges (4%).", "lines": [{"line": "Ga 2p", "atom": "Ga1", "which": "the defect's own Ga", "neighbours_in_r²SCAN": "6 O at 1.93 to 2.31 Å", "Bader_charge_in_r²SCAN_e": 1.98, "against": "the line of Ga_Zr(-1) in the same crystal", "shift_eV": {"r²SCAN": -0.46, "HSE06": -0.48, "PBEsol": -0.43}, "agreement_between_methods": "The three methods agree on the sign. They span 0.05 eV, or 11% of their mean size.", "parts_in_r²SCAN_eV": {"initial_state": -0.45, "screening": -0.01}, "alignment_and_images_included_in_r²SCAN_eV": -0.36, "reference_sites_in_r²SCAN": [{"neighbours": "6 O at 1.93 to 2.25 Å", "Bader_charge_e": 1.99}]}, {"line": "Ge 2p", "atom": "Ge2", "which": "the defect's own Ge", "neighbours_in_r²SCAN": "3 O at 1.94 to 2.02 Å", "Bader_charge_in_r²SCAN_e": 1.4, "against": "the line of Ge_Zr(0) in the same crystal", "shift_eV": {"r²SCAN": -2.24, "HSE06": -2.33, "PBEsol": -2.04}, "agreement_between_methods": "The three methods agree on the sign. They span 0.29 eV, or 13% of their mean size.", "parts_in_r²SCAN_eV": {"initial_state": -2.25, "screening": 0.01}, "alignment_and_images_included_in_r²SCAN_eV": -0.51, "reference_sites_in_r²SCAN": [{"neighbours": "6 O at 1.86 to 2.18 Å", "Bader_charge_e": 2.47}]}, {"line": "O 1s", "atom": "O3", "which": "the O whose bonds the defect changes most, or one of several such, which is on or near a site of its own, 1.9 Å from the nearest part of the defect", "neighbours_in_r²SCAN": "1 Ga at 1.93 Å and 2 Zr at 2.13 to 2.16 Å", "Bader_charge_in_r²SCAN_e": -1.29, "against": "the line of O on the same kind of site in the perfect crystal", "shift_eV": {"r²SCAN": -1.09, "HSE06": -1.18, "PBEsol": -1.02}, "shift_from_the_mean_line_of_all_its_sites_eV": {"r²SCAN": -0.87, "HSE06": -0.93, "PBEsol": -0.8}, "agreement_between_methods": "The three methods agree on the sign. They span 0.16 eV, or 15% of their mean size.", "parts_in_r²SCAN_eV": {"initial_state": -0.93, "screening": -0.16}, "alignment_and_images_included_in_r²SCAN_eV": -0.62, "reference_sites_in_r²SCAN": [{"is_this_atom's": true, "share": 0.5, "neighbours": "4 Zr at 2.15 to 2.27 Å", "Bader_charge_e": -1.36, "shift_from_the_mean_eV": 0.22}, {"share": 0.5, "neighbours": "3 Zr at 2.05 to 2.16 Å", "Bader_charge_e": -1.3, "shift_from_the_mean_eV": -0.22}]}], "structure_in_r²SCAN": {"shape": "One Ga lies on a 7-fold site of Zr, with 6 O at 1.93 to 2.31 Å. One Ge lies on a 7-fold site of Zr, with 3 O at 1.94 to 2.02 Å. Those two atoms are 4.08 Å apart.", "largest_force_eV_per_Å": 0.03, "triplet_above_the_closed_shell_at_this_structure_and_k_point_eV": 2.51, "nearest_and_most_shifted_atoms": {"columns": "atom, x, y and z (Å from the defect's middle), Bader charge (e), and initial-state shift (eV; Ga 2p, Ge 2p, O 1s and Zr 3d) from its own site in the perfect crystal, or for one of the defect's own atoms from its reference", "rows": ["Ga1 0.293 -1.520 -1.326 +1.98 -0.45", "Ge2 -0.293 1.520 1.326 +1.40 -2.25", "O3 1.219 -0.455 -0.004 -1.29 -0.93", "O4 -1.916 0.482 1.136 -1.31 -0.33", "O5 -1.304 -0.419 -1.512 -1.31 -0.50", "O6 -0.683 -2.994 -0.481 -1.32 -0.52", "O7 -1.220 3.037 2.159 -1.31 -0.43", "O8 -0.370 -2.201 -3.109 -1.30 -0.47", "O9 -0.838 2.236 -0.487 -1.31 -0.37", "O10 1.914 -2.617 -2.120 -1.36 -0.63", "O11 1.508 0.056 -2.500 -1.33 -0.68", "O12 0.748 -0.147 2.994 -1.31 -0.99", "O13 1.726 2.745 0.259 -1.33 -0.94", "O14 1.253 2.683 3.212 -1.32 -0.87", "O15 1.726 -2.859 0.666 -1.31 -1.14", "Zr16 -2.510 1.051 -0.812 +2.63 -0.54", "Zr17 0.011 -3.698 1.429 +2.65 -0.66", "Zr18 2.183 -1.142 1.808 +2.66 -0.67"]}, "references": {"Ga_Zr(-1)": "One Ga lies on a 7-fold site of Zr, with 6 O at 1.93 to 2.25 Å.", "Ge_Zr(0)": "One Ge lies on a 7-fold site of Zr, with 6 O at 1.86 to 2.18 Å."}, "primitive_cell_Å": ["5.1534 0.0000 -0.0098", "0.0000 5.2249 0.0000", "-0.8617 0.0000 5.2606"], "supercell_matrix": [[-1, -2, -1], [1, -2, 1], [-2, 1, 1]], "nearest_image_Å": 12.5}, "run_times": ["r²SCAN relaxation in VASP, with core levels and a triplet's single point, 3 runs (144 atoms): 1,175 to 1,751 s each on 16 vCPUs (AMD EPYC, Intel Xeon).", "r²SCAN relaxation of the perfect cell in VASP, with core levels (144 atoms): 244 s on 16 vCPUs (Intel Xeon).", "r²SCAN single point in VASP, and its Bader charges in critic2, 4 runs (144 atoms): 326 to 491 s each on 16 vCPUs (AMD EPYC, Intel Xeon).", "r²SCAN single points without a core hole and with each, in VASP, from a semilocal warm-up, 4 runs (144 atoms): 432 to 1,771 s each on 16 vCPUs (AMD EPYC, Intel Xeon).", "HSE06 single point without a core hole, in VASP, from a semilocal warm-up, 4 runs (144 atoms): 681 to 1,676 s each on 16 vCPUs (AMD EPYC, Intel Xeon).", "HSE06 single point with a core hole, in VASP, from a semilocal warm-up, 7 runs (144 atoms): 877 to 1,516 s each on 16 vCPUs (AMD EPYC).", "PBEsol single points without a core hole and with each, in VASP, from a semilocal warm-up, 4 runs (144 atoms): 292 to 411 s each on 16 vCPUs (AMD EPYC).", "PBEsol single point without a core hole, in VASP, from a semilocal warm-up (144 atoms): 203 s on 16 vCPUs (AMD EPYC)."]}